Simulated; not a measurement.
{"material": "amorphous SiO₂/largely crystalline HfO₂ with an oxide layer of 75% Ce and 25% Eu", "family": "dipole layers between amorphous silica and largely crystalline hafnia", "design": {"dopant": "Eu", "codopant": "Ce", "share": 75}, "added_cations_1e14_per_cm2": {"Ce": 5.44, "Eu": 1.81}, "method": "Learned potentials made this structure. NEP89 quenched the two films, and PET-MAD relaxed them, and then, with every mass set to 25 u, melted the middle of the stack at 5000 K, held it at 3200 K for 4.5 ps, cooled it to 1400 K in 9 ps and then to 100 K, and relaxed it. r²SCAN in VASP at 420 eV (PAW, Γ point, dipole correction) then relaxed it for up to 12 steps, towards 0.12 eV/Å. Atoms tagged 0 stayed where the potentials put them, and those tagged 2 moved as one body. A threshold shift is the vacuum step of a blank, which is the same stack with a layer of HfO₂, less this stack's. The learned potential is poor for open 4f shells, so it melted Y in place of Eu, and only the DFT relaxation tells the two apart. There Eu is trivalent, with its 4f electrons held in the core, so their levels are left out of the gap. Our DFT code has no PAW file of Eu, Gd or Yb with 4f in the core, so VASP calculated these cells. The undoped ones are our DFT code's.", "check_against_measurements": "This method missed its check: for six elements, differences between mean shifts were 0.32 V off, where 0.25 was allowed and predicting no change gives 0.44. That supports a large change's direction, and not its size. The other quantities are unchecked. No measured shift was compared for Ce. No measured shift was compared for Eu.", "limits": "There is no silicon channel, gate metal or fixed charge, and the layer was put at the interface by hand. The potentials have no explicit long-range electrostatics. PET-MAD's energies favour large dipoles more than r²SCAN's do, so it probably exaggerates differences between layers. The slab's free faces can set its gap. The melt's height is fixed by an assumed volume for each oxide, which the added thickness mostly repeats.", "note": "This is one small glass. Its step scatters from glass to glass by 0.6 to 1.2 V, depending on the layer, so only the mean of many is a prediction. A state's shares are of its weight inside VASP's PAW spheres, and another division would give other shares.", "zero_of_the_shifts": "The blank only adds HfO₂ to HfO₂, which should shift nothing, yet its vacuum step lies 0.26 ± 0.05 V from that of the stack with no layer, for an unknown cause. So the zero of these shifts is unsure by about that much, and those from the blank were mostly more negative than the measured ones.", "threshold_shift_of_all_cells_V": {"mean": -0.483, "standard_error": 0.062, "cells": 123, "mean_from_the_stack_with_no_layer": -0.203}, "r2SCAN": {"vacuum_step_hafnia_less_silica_eV": -0.467, "slab_gap_eV": 1.094, "highest_filled_state_shares": {"Si": 0.0, "O": 0.88, "Hf": 0.09, "Eu": 0.0, "Ce": 0.03}, "lowest_empty_state_shares": {"Si": 0.0, "O": 0.01, "Hf": 0.0, "Eu": 0.0, "Ce": 0.99}, "threshold_shift_V": -1.227, "largest_force_left_eV_per_angstrom": 0.155, "dopants": {"Ce": {"effective_coordination_number": 4.75, "oxygen_bond_angstrom": 2.22, "share_of_its_oxygens_on_Si": 0.22, "share_of_its_oxygens_on_Hf": 0.63}, "Eu": {"effective_coordination_number": 5.51, "oxygen_bond_angstrom": 2.303, "share_of_its_oxygens_on_Si": 0.3, "share_of_its_oxygens_on_Hf": 0.5}}, "Si_O_Si_bridges": 40, "oxygens_on_one_Si": 16, "O_O_bonds": 0}, "structure_from_the_learned_potentials": {"cell_angstrom": [10.5, 10.5, 29.0], "elements": "Si O O O O O Si O O O O O Si Si O Si O O O Si O O O Si O Si Si Si O O Si Si O Si Si Si O O O Si Si O Si O O Si O O O O O Si O Si O O O O Si O Si O Si O O O O O O O O O O O O O O O Hf Hf O O O O O Hf Hf Hf Hf O O O O O O O Hf O Hf Hf O Hf O Hf Hf O O O O O Hf O O O O O O Hf O O O Hf O O Hf Hf O Hf O O Hf O Hf Hf O Hf O O O O O O Hf Hf O O Eu Ce O O O O O O O O O O Ce Ce Eu O Ce O Ce Ce O", "tags": "11011111001111111000010010000111011000100000100000101010101000101110011111122212122121211121221121222221222111211212211212111112221221221112221111111111111111111111111", "positions_angstrom": [[2.893, 2.188, 11.084], [4.066, 1.888, 20.294], [5.498, 1.942, 7.577], [6.889, 3.911, 10.595], [7.983, 5.516, 11.912], [3.74, 7.985, 9.688], [2.591, 6.94, 9.239], [7.534, 2.227, 16.343], [8.62, 5.064, 6.478], [3.021, 6.167, 7.784], [1.935, 0.92, 11.406], [7.291, 0.205, 11.46], [5.052, 8.762, 10.285], [6.747, 4.463, 12.264], [5.655, 8.252, 11.69], [0.397, 3.827, 11.518], [0.901, 7.775, 12.197], [2.45, 4.68, 5.575], [6.457, 4.384, 7.807], [3.416, 8.642, 6.039], [3.221, 0.674, 7.218], [8.203, 5.775, 9.076], [1.993, 8.897, 6.835], [6.089, 3.212, 6.755], [10.422, 2.456, 12.355], [8.752, 9.887, 7.1], [2.376, 6.126, 6.269], [6.188, 8.374, 7.59], [5.011, 3.895, 5.752], [4.829, 10.354, 10.371], [1.703, 6.362, 12.123], [10.282, 8.709, 12.934], [9.232, 0.253, 5.8], [8.27, 4.887, 10.414], [2.288, 8.875, 19.304], [0.744, 7.982, 7.361], [3.233, 3.182, 7.57], [9.786, 8.64, 7.272], [1.145, 7.633, 8.889], [7.53, 5.58, 7.594], [8.826, 3.444, 6.379], [0.48, 1.343, 7.418], [0.002, 1.269, 5.858], [3.533, 9.895, 5.008], [2.278, 6.109, 10.598], [3.462, 3.5, 5.971], [7.404, 2.807, 5.908], [4.726, 8.61, 6.972], [8.807, 0.345, 8.419], [3.287, 2.171, 5.064], [7.682, 0.336, 14.046], [3.953, 1.818, 8.119], [10.328, 10.243, 12.276], [2.821, 0.724, 5.611], [6.273, 8.831, 14.562], [9.991, 2.781, 5.451], [5.448, 5.136, 12.859], [9.069, 2.975, 7.921], [6.953, 10.142, 15.325], [6.768, 6.92, 7.172], [9.789, 1.638, 8.478], [0.836, 6.633, 6.431], [0.321, 1.053, 11.508], [7.237, 9.408, 6.926], [10.424, 8.64, 14.553], [3.75, 1.978, 9.684], [1.841, 3.415, 10.875], [3.229, 7.18, 5.358], [1.272, 0.677, 5.097], [2.806, 6.234, 13.266], [9.721, 4.163, 10.443], [6.221, 8.487, 9.175], [0.939, 8.528, 20.12], [9.149, 5.266, 20.393], [6.425, 5.15, 20.671], [10.125, 5.35, 23.942], [2.068, 5.356, 23.982], [7.636, 3.608, 22.174], [2.591, 1.788, 18.649], [0.92, 0.1, 23.562], [8.973, 9.015, 20.24], [10.162, 3.6, 21.985], [2.069, 8.849, 23.982], [2.831, 7.907, 18.136], [4.869, 5.362, 23.924], [10.465, 0.126, 19.943], [3.5, 8.855, 22.447], [10.497, 3.766, 19.79], [7.113, 9.133, 12.726], [3.567, 9.122, 20.288], [4.871, 1.861, 23.925], [1.089, 1.87, 20.063], [10.162, 7.102, 21.986], [4.91, 7.107, 21.965], [1.678, 10.292, 18.7], [9.844, 7.811, 17.772], [8.753, 5.358, 22.47], [8.796, 8.189, 12.56], [8.752, 1.858, 22.469], [0.92, 7.102, 23.564], [7.638, 7.11, 22.174], [6.16, 0.11, 23.557], [4.869, 8.859, 23.921], [4.145, 5.279, 14.393], [0.921, 3.601, 23.564], [2.382, 0.102, 22.164], [4.909, 3.605, 21.969], [10.378, 1.475, 15.24], [9.503, 3.468, 18.12], [9.837, 4.339, 15.106], [6.162, 3.609, 23.557], [0.894, 5.74, 19.476], [1.576, 3.61, 18.328], [7.309, 5.36, 23.986], [6.902, 0.391, 18.819], [2.384, 3.605, 22.167], [10.125, 8.858, 23.941], [7.801, 9.064, 18.4], [6.257, 8.869, 20.084], [2.071, 1.851, 23.982], [9.02, 1.855, 20.286], [6.162, 7.109, 23.554], [3.611, 5.243, 20.3], [7.951, 6.458, 15.938], [5.944, 6.865, 19.99], [6.155, 6.373, 16.729], [8.019, 9.71, 16.443], [3.501, 1.854, 22.45], [7.312, 1.861, 23.992], [7.634, 0.111, 22.175], [5.134, 3.856, 19.885], [7.309, 8.861, 23.988], [3.5, 5.357, 22.449], [5.184, 0.04, 19.832], [2.381, 7.105, 22.162], [8.752, 8.86, 22.468], [6.466, 2.998, 18.644], [1.355, 5.644, 16.486], [4.436, 6.81, 15.727], [4.908, 0.108, 21.968], [10.129, 1.852, 23.938], [10.16, 0.098, 21.983], [9.834, 7.074, 19.719], [8.184, 1.998, 18.317], [5.218, 5.756, 18.413], [2.366, 9.472, 15.626], [8.636, 2.524, 14.47], [0.431, 10.293, 16.258], [3.245, 3.717, 15.161], [7.697, 7.034, 18.957], [9.504, 0.277, 18.184], [3.986, 3.359, 18.095], [10.296, 1.499, 10.015], [4.161, 0.357, 18.127], [4.131, 2.338, 12.086], [1.914, 1.47, 16.795], [7.086, 3.059, 12.973], [5.583, 0.431, 15.797], [4.155, 9.122, 16.38], [9.958, 6.438, 15.833], [1.153, 3.371, 16.006], [5.771, 4.582, 15.732], [5.948, 1.593, 11.08], [5.931, 8.324, 17.447], [2.663, 5.571, 18.274], [5.34, 2.619, 16.55], [0.629, 5.135, 12.414]]}, "structure_after_r2SCAN": {"cell_angstrom": [10.5, 10.5, 29.0], "elements": "Si O O O O O Si O O O O O Si Si O Si O O O Si O O O Si O Si Si Si O O Si Si O Si Si Si O O O Si Si O Si O O Si O O O O O Si O Si O O O O Si O Si O Si O O O O O O O O O O O O O O O Hf Hf O O O O O Hf Hf Hf Hf O O O O O O O Hf O Hf Hf O Hf O Hf Hf O O O O O Hf O O O O O O Hf O O O Hf O O Hf Hf O Hf O O Hf O Hf Hf O Hf O O O O O O Hf Hf O O Eu Ce O O O O O O O O O O Ce Ce Eu O Ce O Ce Ce O", "tags": "11011111001111111000010010000111011000100000100000101010101000101110011111122212122121211121221121222221222111211212211212111112221221221112221111111111111111111111111", "positions_angstrom": [[2.981, 2.144, 11.081], [4.282, 1.732, 20.103], [5.498, 1.942, 7.577], [7.013, 3.8, 10.512], [8.081, 5.39, 11.882], [3.763, 7.952, 9.706], [2.61, 6.93, 9.228], [7.712, 2.086, 16.217], [8.62, 5.064, 6.478], [3.021, 6.167, 7.784], [2.004, 0.896, 11.4], [7.379, 0.023, 11.287], [5.073, 8.685, 10.349], [6.822, 4.345, 12.162], [5.783, 8.047, 11.648], [0.491, 3.813, 11.459], [1.09, 7.763, 12.136], [2.45, 4.68, 5.575], [6.457, 4.384, 7.807], [3.416, 8.642, 6.039], [3.221, 0.674, 7.218], [8.235, 5.763, 9.062], [1.993, 8.897, 6.835], [6.089, 3.212, 6.755], [10.494, 2.445, 12.299], [8.752, 9.887, 7.1], [2.376, 6.126, 6.269], [6.188, 8.374, 7.59], [5.011, 3.895, 5.752], [4.782, 10.245, 10.673], [1.816, 6.311, 12.077], [10.414, 8.657, 12.828], [9.232, 0.253, 5.8], [8.362, 4.816, 10.358], [2.491, 8.745, 19.133], [0.744, 7.982, 7.361], [3.233, 3.182, 7.57], [9.786, 8.64, 7.272], [1.168, 7.64, 8.89], [7.53, 5.58, 7.594], [8.826, 3.444, 6.379], [0.48, 1.343, 7.418], [0.002, 1.269, 5.858], [3.533, 9.895, 5.008], [2.329, 6.031, 10.542], [3.462, 3.5, 5.971], [7.404, 2.807, 5.908], [4.726, 8.61, 6.972], [8.807, 0.345, 8.419], [3.287, 2.171, 5.064], [7.793, 0.208, 13.836], [3.953, 1.818, 8.119], [10.405, 10.198, 12.199], [2.821, 0.724, 5.611], [6.44, 8.696, 14.423], [9.991, 2.781, 5.451], [5.516, 5.034, 12.706], [9.069, 2.975, 7.921], [7.114, 10.034, 15.159], [6.768, 6.92, 7.172], [9.789, 1.638, 8.478], [0.836, 6.633, 6.431], [0.391, 1.026, 11.467], [7.237, 9.408, 6.926], [10.542, 8.587, 14.441], [3.821, 1.881, 9.687], [1.941, 3.379, 10.85], [3.229, 7.18, 5.358], [1.272, 0.677, 5.097], [2.927, 6.121, 13.2], [9.84, 4.145, 10.355], [6.196, 8.572, 9.164], [1.151, 8.38, 19.949], [9.374, 5.129, 20.195], [6.653, 4.976, 20.498], [10.348, 5.194, 23.744], [2.291, 5.2, 23.783], [7.859, 3.452, 21.975], [2.81, 1.652, 18.504], [1.143, -0.055, 23.364], [9.19, 8.871, 20.048], [10.385, 3.444, 21.787], [2.292, 8.694, 23.784], [3.011, 7.785, 17.949], [5.092, 5.206, 23.725], [10.672, -0.008, 19.772], [3.723, 8.699, 22.249], [10.735, 3.644, 19.611], [7.27, 8.974, 12.596], [3.783, 8.974, 20.102], [5.094, 1.706, 23.727], [1.289, 1.733, 19.879], [10.385, 6.946, 21.787], [5.134, 6.951, 21.767], [1.891, 10.171, 18.555], [10.08, 7.733, 17.584], [8.976, 5.202, 22.271], [8.966, 8.064, 12.411], [8.975, 1.702, 22.271], [1.143, 6.947, 23.366], [7.861, 6.954, 21.976], [6.384, -0.046, 23.359], [5.093, 8.704, 23.723], [4.314, 5.206, 14.308], [1.144, 3.446, 23.366], [2.605, -0.054, 21.966], [5.133, 3.449, 21.771], [10.552, 1.363, 15.098], [9.77, 3.268, 17.941], [10.0, 4.298, 14.989], [6.385, 3.453, 23.358], [1.09, 5.613, 19.256], [1.828, 3.479, 18.194], [7.533, 5.204, 23.788], [7.104, 0.265, 18.651], [2.607, 3.449, 21.969], [10.348, 8.702, 23.743], [8.015, 8.953, 18.219], [6.474, 8.723, 19.878], [2.294, 1.696, 23.783], [9.225, 1.694, 20.108], [6.385, 6.954, 23.356], [3.826, 5.084, 20.116], [8.149, 6.399, 15.781], [6.238, 6.712, 19.856], [6.376, 6.293, 16.59], [8.207, 9.633, 16.261], [3.724, 1.699, 22.252], [7.535, 1.705, 23.793], [7.857, -0.044, 21.977], [5.348, 3.716, 19.721], [7.532, 8.705, 23.789], [3.723, 5.201, 22.251], [5.394, -0.123, 19.659], [2.604, 6.949, 21.964], [8.975, 8.705, 22.27], [6.693, 2.88, 18.481], [1.599, 5.558, 16.317], [4.62, 6.712, 15.632], [5.132, -0.048, 21.77], [10.352, 1.696, 23.74], [10.383, -0.058, 21.784], [10.063, 6.942, 19.547], [8.385, 1.859, 18.188], [5.454, 5.669, 18.27], [2.525, 9.321, 15.463], [8.814, 2.491, 14.355], [0.641, 10.176, 16.142], [3.479, 3.632, 15.076], [7.935, 6.907, 18.743], [9.699, 0.136, 18.02], [4.217, 3.222, 17.934], [10.344, 1.48, 9.992], [4.37, 0.205, 17.963], [4.21, 2.319, 12.091], [2.14, 1.316, 16.648], [7.113, 2.923, 12.875], [5.748, 0.34, 15.609], [4.342, 9.019, 16.234], [10.18, 6.405, 15.688], [1.34, 3.26, 15.886], [5.989, 4.514, 15.559], [6.027, 1.453, 11.173], [6.161, 8.244, 17.249], [2.915, 5.461, 18.089], [5.55, 2.534, 16.385], [0.694, 5.124, 12.36]]}, "run_times": ["melt and quench of 2 cells with the learned potential PET-MAD, 64 runs (167 atoms): 2,068 to 5,262 s each on 4 vCPUs (AMD EPYC, Intel Xeon).", "r²SCAN relaxation in VASP, 128 runs (167 atoms): 1,281 to 13,931 s each on 16 vCPUs (AMD EPYC, Intel Xeon).", "HSE06 single point in VASP, 4 runs (167 atoms): 1,666 to 3,541 s each on 16 vCPUs (AMD EPYC, Intel Xeon)."]}